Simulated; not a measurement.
{"formula": "Cu5Au6Ge", "space_group": "Cmmm", "property": "optical response and colour of a metal", "method": {"name": "r²SCAN", "program": "dft", "known_error": "In our tests on 21 metals, its reflectance near 633 nm missed the measured one by 4 percentage points in the median, but by 19 to 28 in copper, TiN and AuAl₂, and in an earlier test by 38 in VN."}, "notes": ["The spectrum is that of independent particles, without local fields or spin–orbit coupling. The free electrons' damping isn't calculated, but taken as 0.1 eV. The transitions between bands are smeared by 0.1 eV, and their lifetimes, which would smooth peaks and dips, are left out.", "A reflectance is a flat surface's at normal incidence, and the colour is that of its mirror reflection in daylight. They and ε are means over polarisations. The film is free-standing and has that mean ε, and the sunlight is AM1.5G. The sphere is far smaller than the wavelength, and a value for a range is a mean over photon energy.", "r²SCAN puts the filled d bands of Cu and Au too high, so any transitions from them begin too low, in a true metal by some tenths of an eV.", "The lowest plasmon is taken as the first energy at which ε₁ rises through zero with an ε₂ under 2, or under 5 if that zero is sharp."], "values": {"unscreened_plasma_energy_of_free_electrons_eV": 6.58, "least_unscreened_plasma_energy_over_polarisations_eV": 6.29, "polarisation_of_plasmon_and_onset": "none, as they are those of the mean ε", "lowest_plasmon_eV": null, "interband_onset_eV": null, "reflectance_percent": {"450 nm": 55, "550 nm": 63, "633 nm": 73, "650 nm": 76}, "permittivity_at_633_nm": {"ε1": -12, "ε2": 8.8}, "interband_ε2": {"0.5 eV": 106, "0.75 eV": 65, "1 eV": 36, "1.25 eV": 20, "1.5 eV": 12, "2 eV": 8.5, "3 eV": 8.2, "5 eV": 5.8}, "plasmonic_quality_−ε1/ε2_at_633_nm": 1.3, "colour_CIELAB": {"L*": 84, "a*": 3, "b*": 8, "C*": 8}, "sunlight_absorbed_by_an_opaque_piece_percent": 24, "daylight_through_a_10_nm_film_percent": 36, "width_of_hyperbolic_range_eV": 0.0, "absorption_of_a_small_sphere_in_water_um2_per_um3": {"400 to 700 nm": 25, "700 to 1350 nm": 2.2}, "mean_interband_ε2_from_800_to_2500_nm": 43}, "structure": {"cell": {"a": 4.167, "b": 12.524, "c": 6.896}, "sites": [["Cu", "2a", 0, 0, 0], ["Cu", "4i", 0, 0.3332, 0], ["Cu", "4j", 0, 0.3287, 0.5], ["Au", "4l", 0, 0.5, 0.2429], ["Au", "8n", 0, 0.1685, 0.2449], ["Ge", "2d", 0, 0, 0.5]], "relaxed_in": "r²SCAN", "starting_structure": "a calculated one from the Alexandria database"}, "ground_state": {"method": "r²SCAN", "program": "dft", "energy_above_hull_meV_per_atom": 56, "magnetic_order": "none"}, "notes_on_the_results": {"notes": ["The free electrons' plasma energy is 6.58 eV (6.7 along a, 6.3 along b and 6.8 along c). The mean ε₁ first rises through zero at 8.90 eV, but with an ε₂ of 2.9 that is too damped to count as a plasmon. With such a loss a zero counts only if its width is under a fifth of its energy, and this one's width is 6.19 eV. The mean ε has no plasmon up to 20 eV.", "The mean ε₂ of the transitions between bands is already over 1 at 0.3 eV, the lowest energy that is looked at, so no onset is given.", "At 633 nm, depending on the polarisation, it reflects 72% along a, 77% along b and 72% along c, a contrast of 5 points.", "The absorption of a small sphere of it in water has no strong, clear peak between 0.5 and 5 eV, but rises to 79 μm² per μm³ by 5 eV. The sphere's plasmon needs ε₁ near −3.5 and a small ε₂.", "The remaining notes are on the crystal's structure and ground state.", "The crystal's relaxation began in space group P2/m with 12 atoms in the primitive cell, and ended within 0.03 Å of the higher symmetry of space group Cmmm."]}, "run_times": {"this_property": ["r²SCAN single point with independent-particle optics (12 atoms, 352 k-points, 55 empty bands, k·p interpolation between the k-points): 58 min on 16 vCPUs (Intel Xeon)."]}}